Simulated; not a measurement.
{"formula": "Ca2Pd3Ga4Al", "space_group": "P-4m2", "property": "orbital make-up of the electronic states", "method": {"name": "r²SCAN, with Löwdin's projections of the states", "program": "our DFT code", "known_error": "In our tests on 61 crystals, our DFT code and VASP agreed within 0.05 eV on a centre and 1 point on a share nine times in ten, but another choice of orbitals often changes a share by 10 to 60% of itself, and typically moves a centre by 0.1 eV, or by 0.3 for an early metal's d and 0.7 for a metal's p."}, "notes": ["Our DFT code projects the states on free atoms' orbitals, made orthogonal by Löwdin's method, and our own script averages over energy, so counts and shares are approximate.", "A shell's centre is the mean energy of the middle 80% of its filled states, over all its element's atoms, and its marks are the means around their 10% and 90% points. Its count includes its share of the bonds, so a formally empty shell has one too.", "Energies are from the Fermi level, and states are counted down to −12 eV, or −17 for Ga 4s, Ga 4p and Al 3p. A shell may have gaps between its marks, so its centre is a mean and needn't be a level. Weight in a distant band can pull a mark far out, and the centre too.", "Densities of states are of both spins, and are converged to about 5%, except beside narrow peaks and in dips. Those at the Fermi level are averaged over about 0.1 eV, so beside a steep edge they take in its tail.", "The rest of the states lies in shells that aren't named, such as most elements' outer s, or in no orbital, as between the atoms. Most metals' empty p shells aren't projected on, so their neighbours' counts and shares take in part of that weight.", "The empty d shell of Ca is projected on for the shares, and not for the counts.", "The d shell of Ca is wide enough to take in part of the neighbours' states, so its weight at the Fermi level can be too high."], "values": {"filled_shells": {"Pd 4d": {"electrons_per_atom": 9.3, "centre_eV": -3.48, "lower_mark_eV": -4.8, "upper_mark_eV": -2.1}, "Ga 4s": {"electrons_per_atom": 1.2, "centre_eV": -6.53, "lower_mark_eV": -8.9, "upper_mark_eV": -1.5}, "Ga 4p": {"electrons_per_atom": 2.4, "centre_eV": -2.86, "lower_mark_eV": -6.5, "upper_mark_eV": -0.4}, "Al 3p": {"electrons_per_atom": 2.3, "centre_eV": -3.5, "lower_mark_eV": -7.5, "upper_mark_eV": -0.6}}, "states_at_the_fermi_level_per_eV_per_atom": 0.44, "mean_states_per_eV_per_atom_in_ranges_from_the_fermi_level": {"−1.5 to 0 eV": 0.45, "−0.3 to 0 eV": 0.47, "0 to 0.3 eV": 0.44, "0 to 1.5 eV": 0.38}, "shares_at_the_fermi_level_percent": {"Ga 4p": 47, "Ca 3d": 17, "Pd 4d": 16, "Al 3p": 7, "Ga 4s": 5, "the rest": 8}, "states_at_the_fermi_level_per_eV_per_atom_of_its_element": {"Ca 3d": 0.38, "Pd 4d": 0.24, "Ga 4s": 0.055, "Ga 4p": 0.51, "Al 3p": 0.29}}, "structure": {"cell": {"a": 4.138, "c": 11.033}, "sites": [["Ca", "2g", 0, 0.5, 0.2516], ["Pd", "1a", 0, 0, 0], ["Pd", "2g", 0, 0.5, 0.6325], ["Ga", "1c", 0.5, 0.5, 0.5], ["Ga", "1d", 0, 0, 0.5], ["Ga", "2g", 0, 0.5, 0.8594], ["Al", "1b", 0.5, 0.5, 0]], "relaxed_in": "r²SCAN", "starting_structure": "a calculated one from the Alexandria database"}, "ground_state": {"method": "r²SCAN", "program": "our DFT code", "energy_above_hull_meV_per_atom": 71, "magnetic_order": "none"}, "notes_on_the_results": {"notes": ["Within 1.5 eV of the Fermi level the density of states, per eV and atom and averaged over about 0.1 eV, is highest (0.50) at −1.25 eV. Within 1.5 eV of the Fermi level it is lowest (0.29) at +1.40 eV."]}, "run_times": {"this_property": ["Our DFT code, r²SCAN single point with density of states, 2 runs (10 atoms, 324 k-points, 1,536-point k-mesh for the density of states): 32 to 37 s each on 16 vCPUs (AMD EPYC).", "Of these, the runs added for the analysis of the shells (methods run: r²SCAN) used 8.5 vCPU-minutes.", "Of these, the runs added for the analysis of the Fermi level (methods run: r²SCAN) used 9.9 vCPU-minutes.", "A calculation may also rest on runs that weren't added for it."]}}